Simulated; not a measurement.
{"formula": "NdPO4", "space_group": "P2_1/c", "property": "pair of antisites", "of": {"defect": "O and P on each other's sites", "charge": 0}, "method": {"name": "r²SCAN supercell, relaxed in a fixed cell", "program": "our DFT code", "known_error": "It wasn't checked against measurement; in our tests larger cells changed it by up to 0.52 eV, and may change it by more where the two atoms aren't neighbours or leave their sites."}, "notes": ["Two nearby atoms of unlike elements, from among O and P, were exchanged in a supercell of 96 atoms that repeats every 10.7 Å, and all atoms were relaxed in the fixed cell.", "Only the neutral defect was calculated, though in a crystal with a gap a charged one may cost less.", "An element's sites are numbered in the order in which the structure lists them.", "The remaining notes are on the crystal's structure and ground state.", "Nd is calculated as trivalent, with its 4f electrons held in the core, so their moment and levels are left out. Its PAW file is pslibrary's, regenerated with an added f projector that was set by agreement with VASP.", "The gap in r²SCAN is usually too narrow, but the 4f levels that are left out, above all Pr's and Tb's, can really lie inside a wide gap, and make the real one narrower still."], "caution": "The crystal's structure or ground state is in some doubt; see the notes after the results.", "structure": {"cell": {"a": 6.413, "b": 6.984, "c": 8.152, "beta": 126.19}, "sites": [["Nd", "4e", 0.183, 0.1575, 0.2822], ["P", "4e", 0.3097, 0.6622, 0.1969], ["O", "4e", 0.1179, 0.6674, 0.6185], ["O", "4e", 0.1913, 0.5051, 0.2506], ["O", "4e", 0.3359, 0.6044, 0.0275], ["O", "4e", 0.4132, 0.2122, 0.1248]], "relaxed_in": "r²SCAN", "starting_structure": "a measured one from the Crystallography Open Database"}, "values": {"energy_to_exchange_two_nearby_atoms_eV": 17.03}, "ground_state": {"method": "r²SCAN", "program": "our DFT code", "energy_above_hull_meV_per_atom": 0, "magnetic_order_without_4f_moments": "none"}, "notes_on_the_results": {"notes": ["The cheapest pair that stays exchanged is O1–P (4.20 Å), whose exchange takes 17.03 eV.", "The mean distance to the atoms that were nearest to each site goes from 1.55 to 2.09 Å with P on O1's site (1 P) and from 1.54 to 2.10 Å with O on P's site (4 O, which end at 1.41 to 2.83 Å). Those atoms are each site's nearest before the swap, and needn't be so afterwards. The distances that shorten by 0.4 Å or more, to under 3.6 Å, are 1 Nd–O from 2.64 to 2.19 Å, 1 Nd–O from 2.78 to 2.30 Å, 1 O–P from 2.77 to 1.56 Å, 2 Nd–O from 3.18 to 2.71 Å, 1 O–P from 2.79 to 1.74 Å, 2 Nd–O from 3.21 to 2.79 Å and 16 more, which may include new bonds. In all, 4 O and 1 P move by 0.6 to 1.7 Å.", "The crystal's gap in r²SCAN is 6.34 eV, and the swap leaves 2.0 electrons in it, about 0.4 eV above the valence band, and 4.0 electrons in it, about 0.9 eV above the valence band, and 2.0 electrons in it, about 1.7 eV above the valence band, and 2.0 empty states in it, about 4.6 eV above the valence band, and 4.0 empty states in it, about 5.6 eV above the valence band. Further empty levels lie down to about 0.2 eV under the conduction band, and further filled levels lie up to about 0.3 eV above the valence band.", "A learned potential (PET-OMat) gave DFT its first guesses, and found no other low minimum by pushing the atoms around this pair, leaving aside any in which it goes back. Also relaxed: O1–P (4.11 Å), 0.97 eV higher; O3–P (3.07 Å), 3.77 eV higher. O2–P (1.54 Å), O4–P (1.53 Å), O1–P (1.55 Å), O3–P (1.54 Å) and O4–P (3.34 Å) don't count, since on relaxing one of the two atoms goes back to its own site. But the exchange of O2–P (1.54 Å) then leaves another defect, with an atom of O 1.0 Å from the nearest O site. That takes only about 6.6 eV, on the relaxation's k-points and with no further check, so the crystal may disorder more easily than its swap suggests. Further pairs were relaxed only with that potential, which puts O1–P (3.81 Å), O1–P (4.27 Å), O1–P (4.21 Å) and 2 more higher, though it can misrank them. The relaxation kept any symmetry that the pair has, which may be all that stops its atoms from going back.", "The remaining notes are on the crystal's structure and ground state.", "Only estimates put some other structures of this formula higher, so one may still be lower. They rest partly on a stored DFT result in VASP's r²SCAN+D3, shifted by a fit to the scale of our DFT code's r²SCAN, and partly on a structure that a learned potential relaxed, and DFT didn't."]}, "run_times": {"this_property": ["The learned potential PET-OMat, relaxations of a supercell with an antisite pair, 2 runs (96 atoms): 3.2 min (4 defect positions) and 3.6 min (9 defect positions) on 16 vCPUs (AMD EPYC).", "Our DFT code, r²SCAN relaxation in a fixed cell, 10 runs (96 atoms, 9 k-points): from 1.8 min (6 steps) to 4.0 min (26 steps) on 16 vCPUs (Intel Xeon), summing to 28 min.", "Our DFT code, r²SCAN single point, 19 runs (96 atoms): from 56 s to 2.2 min (both of those: 9 k-points, spin-polarised) on 16 vCPUs (Intel Xeon), summing to 25 min.", "Our DFT code, r²SCAN single point, 2 runs (24 atoms): 17 s (36 k-points) and 22 s (64 k-points) on 4 vCPUs (Intel Xeon).", "Together these used 16 vCPU-hours.", "Its runs, timed or not, include those on the perfect crystal."]}}